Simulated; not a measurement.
{"formula": "Sr10Si6F", "space_group": "I-42m", "property": "magnetic moments under pressure", "method": {"name": "r²SCAN, from cells of slightly less and more volume with the shape and atoms relaxed, at 0 K", "program": "dft", "known_error": "In our tests of r²SCAN on three strongly magnetic metals, the net moment's fall with pressure was within 12% of the measured one in two of them, but three times too small in YFe₂, and in 29 crystals whose d ln m/d ln V was 1 or more, another meta-GGA found no magnetic order in half, and typically differed by a factor of two in the rest."}, "caution": "Some of these results are doubtful; see the notes after them.", "structure": {"cell": {"a": 8.056, "c": 15.779}, "sites": [["Sr", "4d", 0, 0.5, 0.25], ["Sr", "8i", 0.1691, 0.1691, 0.1004], ["Sr", "8i", 0.18, 0.18, 0.3905], ["Si", "4c", 0, 0.5, 0], ["Si", "8i", 0.1065, 0.1065, 0.7488], ["F", "2a", 0, 0, 0]], "relaxed_in": "r²SCAN", "starting_structure": "a guess, made by putting other elements into another crystal's structure, and relaxing or resizing it with learned potentials"}, "values": {"log_moment_slope_with_log_volume": null, "hydrostatic_bulk_modulus_GPa": 36.7}, "ground_state": {"method": "r²SCAN", "program": "dft", "energy_above_hull_meV_per_atom": 4, "magnetic_order": "ferromagnetic", "kind_of_order_is_decided_in_this_method": false}, "notes_on_the_results": {"notes": ["With 2% less and more volume (steps of 0.02 in ln V), and the shape and atoms relaxed, in the same magnetic order, the pressure changes by +0.76 and −0.71 GPa, which is a bulk modulus of 36.7 GPa. Each 1% of volume changes a by 0.29% and c by 0.42%.", "The integral of the spin density's size, which is 0.05 μB per atom, changes by −13.59% when squeezed and by +7.77% when stretched. Those make no single slope, as where the spin state changes. The squeezed side alone gives a d ln m/d ln V of 6.80 and the stretched side 3.88, and neither counts as a result.", "The remaining notes are on the crystal's structure and ground state.", "The magnetic order is undecided, since a rougher run with opposed spins, which are slight within the atomic spheres, ended near or below parallel spins and wasn't followed up. DFT often gives a metal weak moments that the real one lacks, so this one's may not be real."]}, "run_times": {"this_property": ["r²SCAN relaxation in a fixed cell, 7 runs (17 atoms, 200 k-points, spin-polarised, 3 steps): 59 to 71 s each on 16 vCPUs (AMD EPYC), summing to 7.5 min."]}}